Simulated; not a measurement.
{"formula": "Y3AlO6", "space_group": "R-3", "property": "band gap", "method": {"name": "HSE06, without phonons or spin–orbit coupling, but for the values that name the coupling", "program": "dft"}, "notes": ["Coordinates of k are in the reciprocal axes of the conventional cell."], "values": {"band_gap_eV": 6.37, "gap_type": "direct", "valence_top_at": "zone-boundary point k = (0.5, 0.5, 0)", "conduction_bottom_at": "zone-boundary point k = (0.5, 0.5, 0)", "least_direct_gap_eV": 6.37, "band_gap_with_spin_orbit_eV": 6.37}, "structure": {"cell": {"a": 9.245, "c": 10.577}, "sites": [["Y", "18f", 0.0419, 0.2681, 0.2024], ["Al", "3a", 0, 0, 0], ["Al", "3b", 0, 0, 0.5], ["O", "18f", 0.0273, 0.1809, 0.8911], ["O", "18f", 0.0284, 0.1955, 0.4033]], "relaxed_in": "r²SCAN", "starting_structure": "a calculated one from the Materials Project"}, "ground_state": {"method": "r²SCAN", "program": "dft", "energy_above_hull_meV_per_atom": 59, "band_gap_eV": 5.27, "magnetic_order": "none"}, "notes_on_the_results": {"notes": ["The conduction bands are as low at Γ, to within 0.01 eV.", "Spin–orbit coupling doesn't change the gap in r²SCAN on this structure, and so is taken not to change HSE06's.", "The remaining notes are on the crystal's structure and ground state.", "Another structure of this formula, one from the Materials Project in space group Cmc2_1, lies 43 meV per atom below the crystal."], "on_the_method": {"known_error": "In our tests on 19 crystals other than halides to which it gave over 6 eV, HSE06 missed the measured gap, mostly an edge of absorption, by 0.65 eV on average, and was usually too narrow."}}, "run_times": {"this_property": ["HSE06 single point with band energies, 2 runs (20 atoms, 3×3×3 k-mesh): 23 s (bands at 2 k-points) and 39 s (bands at 1 k-point) on 16 vCPUs.", "r²SCAN+SOC single point with band energies (20 atoms, 54 k-points, with a search for the band edges): 2.7 min on 16 vCPUs (AMD EPYC).", "Together these used 60 vCPU-minutes.", "Of these, the runs added for a study of the band edges with spin–orbit coupling used 43 vCPU-minutes."]}}